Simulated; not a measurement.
{"material": "Pmc2₁ AlGaN₂(010) on Fm-3m TiC(100)", "what": "A dielectric film's permittivity, and the inverse capacitance of its ideal interface, calculated in r²SCAN+rVV10", "check_against_measurements": "The interface capacitance from this method failed its check against measurements, so it is only an ideal, abrupt interface's and shouldn't be taken for a real device's. On six measured capacitors it did worse than guessing, being about 60 m²/F too low for two of amorphous Al₂O₃, for which sapphire stood in, and from 7 too low to 9 too high for the others. The permittivities were far better than guessing, but also missed the bars that were set beforehand: the static one through a few crystals with soft modes, and the electronic one narrowly.", "cell": {"method": "Both lattices are from r²SCAN+rVV10 in VASP, and the electrode is strained to fit the film. This is the pair's smallest fit, whose faces needn't be those that would grow. The learned potential PET-MAD, with D3's dispersion, relaxed 32 placings and chose the endings and how the two lie. r²SCAN+rVV10 in our DFT code then relaxed the stack to 0.01 eV/Å, within any symmetry that it nearly had, and with the electrode's last 3 Å held where that potential left it. The DFT runs have no spin. It wasn't searched for unstable modes, and nothing tests whether the two would react.", "film": {"bulk_lattice_lengths_A": [3.141, 5.435, 5.088], "atoms": 96, "thickness_between_outer_atoms_A": 20.1, "plane_at_the_interface_before_relaxing": "3 N and 3 Ga"}, "electrode": {"bulk_lattice_lengths_A": [4.326, 4.326, 4.326], "atoms": 50, "thickness_between_outer_atoms_A": 8.9, "plane_at_the_interface_before_relaxing": "5 Ti and 5 C", "strain_in_the_plane": "+2.7% and −0.2%"}, "shortest_distance_across": "1.56 Å, from the electrode's C to the film's N"}, "warnings": ["The film is one ordered cell that stands in for an alloy, and its face is named on that cell's axes."], "definitions": "The permittivity is along the film's normal. For a film of thickness t, 1/C per area is t/(ε ε₀) plus this one interface's inverse capacitance, and a capacitor's other interface adds its own. t counts from where the film would begin if all its atoms had the density of its middle, and each Å by which that plane is moved into the film adds 11.29/ε m²/F. A negative value only means that the film acts thinner than t. The added oxide thickness is the same quantity in Å of SiO₂. The electrode's imperfect screening is included. A small part of that, the Fermi level's rise within its bands, was worked out from its levels outside the program. Here t counts from 0.82 Å above the electrode's highest atom. Our DFT code's own output counts t from the input's dielectric_boundary, midway between the two sides, and lacks that small part, so it prints another value.", "with_relaxed_ions": {"method": "r²SCAN+rVV10, on 8×2 k-points with 0.15 eV of Gaussian smearing. A charged sheet over the film draws in 3×10¹² electrons per cm², and the values come from a straight line through the potential's change in the film. The ions relax in its field, at 0 K, with the film free along its normal and in shear but clamped in its plane. Constant forces cancel those that the first relaxation left.", "program": "Our DFT code (PAW, 500 eV)", "known_error": "The permittivity was a median of 4% from measurements at room temperature, on 39 crystals, but four of the five measured above 30 came out 18 to 110% too high. The inverse capacitance failed its check, and in trials on about 40 stacks a thicker film, a tighter relaxation or an electrode's finer k-mesh moved it by up to 0.8 m²/F, but for one that then fell into another structure.", "warnings": ["Some of these results are doubtful; see the notes after them."], "errors_from_the_lines_bend_and_any_leak_alone": {"permittivity": 0.2, "inverse_capacitance_m2_per_F": 0.2}, "static_permittivity": 8.78, "inverse_interface_capacitance_m2_per_F": -0.5, "added_oxide_thickness_A": -0.2, "notes_on_the_results": {"warnings": ["The gate stack's results may be inaccurate because the permittivity varies by 1.7% near the middle of the film. Use a thicker film of one material."]}}, "with_frozen_ions": {"method": "r²SCAN+rVV10, on 8×2 k-points with 0.15 eV of Gaussian smearing. A charged sheet over the film draws in 3×10¹² electrons per cm², and the values come from a straight line through the potential's change in the film. The ions are frozen.", "program": "Our DFT code (PAW, 500 eV)", "known_error": "The permittivity was 5% too high on average, against 36 measured crystals. This inverse capacitance wasn't compared with measurements. A k-mesh twice as fine moved it by up to 0.3 m²/F on ten electrodes. VASP repeated it within 0.5 on five of the six stacks that had a value in both codes.", "warnings": ["Some of these results are doubtful; see the notes after them."], "errors_from_the_lines_bend_and_any_leak_alone": {"permittivity": 0.06, "inverse_capacitance_m2_per_F": 0.3}, "electronic_permittivity": 4.75, "inverse_interface_capacitance_m2_per_F": 0.2, "added_oxide_thickness_A": 0.1, "notes_on_the_results": {"warnings": ["The gate stack's results may be inaccurate because the permittivity varies by 1.2% near the middle of the film. Use a thicker film of one material."]}}, "bulk_crystal": {"method": "The dielectric response of the film's bulk crystal in r²SCAN+rVV10, along the film's normal, at 0 K and in a fixed cell", "program": "our DFT code", "known_error": "Against measurements, the electronic value was 5% too high on average (41 crystals). The static one was a median of 5% off (43), but up to 60% too high where a mode is soft, and over three times too high in rutile.", "pressure_at_this_lattice_GPa": -0.4, "static_permittivity": 8.62, "electronic_permittivity": 4.74}, "structure": {"about": "As relaxed above. The first 96 atoms are the film's.", "cell_in_the_plane_A": [[3.141, 0.0], [0.0, 15.263]], "symbols": "Ga N Al N N Al N Ga Ga N Al N N Al N Ga Ga N Al N N Al N Ga Ga N Al N N Al N Ga Ga N Al N N Al N Ga Ga N Al N N Al N Ga Ga N Al N N Al N Ga Ga N Al N N Al N Ga Ga N Al N N Al N Ga Ga N Al N N Al N Ga Ga N Al N N Al N Ga Ga N Al N N Al N Ga Ti C Ti C Ti C Ti C Ti C Ti C Ti C Ti C Ti C Ti C Ti C Ti C Ti C Ti C Ti C Ti C Ti C Ti C Ti C Ti C Ti C Ti C Ti C Ti C Ti C", "positions_A": "3.14 0.16 36.29; 0.00 1.96 36.50; 1.57 2.53 35.74; 1.57 4.42 35.64; 1.57 1.90 33.89; 1.57 0.02 33.81; 3.14 4.51 32.99; 3.14 2.54 32.97; 0.00 0.01 31.11; 0.00 1.97 31.10; 1.57 2.55 30.23; 1.57 4.44 30.21; 1.57 1.90 28.46; 1.57 0.01 28.41; 0.00 4.51 27.58; 0.00 2.55 27.53; 0.00 0.01 25.68; 0.00 1.96 25.67; 1.57 2.55 24.80; 1.57 4.44 24.81; 1.57 1.89 23.03; 1.56 0.00 22.98; -0.01 4.50 22.21; 0.00 2.54 22.10; 3.09 15.25 20.23; 0.01 1.95 20.23; 1.59 2.55 19.38; 1.54 4.43 19.50; 1.64 1.98 17.53; 1.42 0.06 17.50; 3.04 4.71 16.94; 0.13 2.83 16.69; 3.14 5.25 36.30; 0.00 7.05 36.50; 1.57 7.62 35.74; 1.57 9.51 35.62; 1.57 6.99 33.89; 1.57 5.11 33.82; 3.14 9.60 32.97; 3.14 7.63 32.97; 0.00 5.10 31.13; 0.00 7.06 31.10; 1.57 7.64 30.23; 1.57 9.53 30.18; 1.57 6.99 28.47; 1.57 5.10 28.44; 0.00 9.61 27.54; 0.00 7.65 27.54; 0.00 5.10 25.73; 0.01 7.06 25.69; 1.58 7.65 24.82; 1.58 9.54 24.73; 1.58 6.99 23.06; 1.57 5.09 23.06; 0.01 9.61 22.07; 0.01 7.65 22.14; 3.12 5.10 20.38; 0.03 7.07 20.30; 1.61 7.66 19.45; 1.60 9.53 19.23; 1.65 7.00 17.73; 1.49 5.13 17.78; 0.05 9.41 16.39; 0.12 7.26 16.69; 3.14 10.34 36.29; 0.00 12.13 36.49; 1.57 12.71 35.73; 1.57 14.60 35.62; 1.57 12.08 33.88; 1.57 10.20 33.81; 3.14 14.69 32.97; 3.14 12.72 32.96; 0.00 10.19 31.11; 0.00 12.15 31.09; 1.57 12.73 30.22; 1.57 14.62 30.18; 1.57 12.08 28.44; 1.57 10.19 28.41; 0.00 14.69 27.54; 0.00 12.73 27.50; 0.01 10.19 25.68; 0.00 12.15 25.64; 1.57 12.73 24.77; 1.57 14.62 24.75; 1.58 12.08 22.99; 1.58 10.19 22.96; -0.02 14.68 22.10; 0.01 12.73 22.04; 0.03 10.20 20.19; 0.03 12.15 20.17; 1.60 12.72 19.28; 1.51 14.62 19.30; 1.67 11.92 17.51; 1.61 10.04 17.40; 2.96 14.62 16.79; 0.12 12.76 16.68; 2.13 8.19 6.10; 0.56 6.66 6.00; 0.56 6.67 8.17; 2.13 8.19 8.16; 2.12 8.18 10.31; 0.56 6.67 10.33; 0.55 6.64 12.48; 2.11 8.21 12.50; 2.11 8.22 14.50; 0.56 6.72 14.73; 2.13 5.14 6.10; 0.56 3.61 6.00; 0.56 3.61 8.17; 2.13 5.14 8.16; 2.14 5.15 10.31; 0.56 3.63 10.30; 0.57 3.62 12.42; 2.16 5.14 12.54; 2.27 5.07 14.67; 0.59 3.50 14.62; 2.13 2.09 6.10; 0.56 0.56 6.00; 0.56 0.56 8.17; 2.13 2.09 8.16; 2.13 2.09 10.28; 0.57 0.56 10.27; 0.58 0.54 12.37; 2.14 2.09 12.39; 2.11 2.03 14.37; 0.62 0.59 14.49; 2.13 14.30 6.10; 0.56 12.77 6.00; 0.56 12.77 8.17; 2.13 14.30 8.16; 2.13 14.29 10.29; 0.55 12.76 10.31; 0.54 12.81 12.44; 2.15 14.29 12.46; 2.24 14.40 14.60; 0.54 12.76 14.65; 2.13 11.25 6.10; 0.56 9.72 6.00; 0.56 9.72 8.17; 2.13 11.24 8.16; 2.12 11.25 10.30; 0.54 9.72 10.33; 0.51 9.72 12.40; 2.10 11.23 12.50; 2.07 11.32 14.50; 0.51 9.76 14.94"}, "run_times": ["structure search with the learned potential PET-MAD and D3 (146 atoms): 272 s on 16 vCPUs (AMD EPYC).", "r²SCAN+rVV10 relaxation of the stack in our DFT code (146 atoms): 353 s on 32 vCPUs (AMD EPYC).", "r²SCAN+rVV10 gating of the stack with frozen ions in our DFT code (146 atoms): 723 s on 16 vCPUs (AMD EPYC).", "r²SCAN+rVV10 gating of the stack with relaxed ions in our DFT code (146 atoms): 1,361 s on 32 vCPUs (AMD EPYC).", "r²SCAN+rVV10 dielectric response of the bulk crystal in our DFT code (8 atoms): 27 s on 16 vCPUs (AMD EPYC)."]}